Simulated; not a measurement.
{"formula": "CuFeF6", "space_group": "Fm-3m", "property": "dielectric response", "method": {"name": "r²SCAN+U (U = 2.5 eV on Fe) finite displacements for the vibrations and the Born charges, by forces and Berry phases, and HSE06 perturbation theory for the electronic permittivity, at 0 K, in its magnetic order", "program": "our DFT code", "known_error": "In our tests of this method on magnetic insulators in which HSE06 gave a value, most of them with a U, the electronic permittivity was typically 5% from the measured one (12 crystals, whose mean errors reached 10%), and the static one typically 7% (15, many measured at room temperature, whose mean errors reached 21%)."}, "notes": ["Perturbation theory here doesn't take r²SCAN with spin, so the electronic permittivity is HSE06's, on the same structure.", "The indices and the reflectance, at normal incidence, hold well below the gap and above the vibrations, and the polarisability is by Clausius and Mossotti's relation.", "Tensors have x along a and y in the plane of a and b, and a Born tensor is that of the atom at its site's listed position, with a row for each direction of the field.", "The listed frequencies are harmonic, at Γ and transverse, with each degenerate set given once, and a negative one is imaginary. Stability away from Γ wasn't calculated.", "The remaining notes are on the crystal's structure and ground state.", "r²SCAN+U can choose the wrong magnetic order, or give one to a crystal that really has none."], "caution": "Some of these results are doubtful; see the notes after them.", "structure": {"cell": {"a": 7.57}, "sites": [["Cu", "4a", 0, 0, 0], ["Fe", "4b", 0.5, 0.5, 0.5], ["F", "24e", 0.2486, 0, 0]], "relaxed_in": "r²SCAN+U (U = 2.5 eV on Fe)", "starting_structure": "a calculated one from the Alexandria database"}, "values": {"static_permittivity": null, "electronic_permittivity": 3.52, "ionic_permittivity": null, "refractive_index": 1.87, "principal_refractive_indices": [1.875, 1.875, 1.875], "birefringence": 0.0, "reflectance_below_the_gap": 0.093, "electronic_polarisability_Å3_per_formula_unit": 11.8, "static_permittivity_tensor": null, "electronic_permittivity_tensor": [[3.52, 0, 0], [0, 3.52, 0], [0, 0, 3.52]], "born_charges_e": [{"site": "Cu", "mean": 3.21}, {"site": "Fe", "mean": 4.37}, {"site": "F", "mean": -1.26, "tensor": [[-2.76, 0, 0], [0, -0.51, 0], [0, 0, -0.51]]}], "infrared_active_frequencies_cm-1": [236, 356, 550], "permittivity_that_each_adds": null, "other_optical_frequencies_cm-1": [-66, 177, 268, 470, 608], "highest_polar_longitudinal_frequency_cm-1": 677}, "ground_state": {"method": "r²SCAN+U", "program": "our DFT code", "energy_above_hull_meV_per_atom": 19, "magnetic_order": "ferrimagnetic"}, "repeats": [{"of": "the dielectric response", "report": ["Where the record gives no value, any figure that this repeat has for it isn't a value either.", "The electronic permittivity wasn't repeated. ", "VASP calculated the Born charges from Berry phases, and the vibrations at Γ from displacements, in r²SCAN+U, for the crystal as our DFT code relaxed it, in its magnetic order.", "Born charges in e, as means over directions: Cu +3.21, Fe +4.32, F −1.25 (principal values −2.72, −0.52 and −0.52).", "Optical vibrations at Γ, without the longitudinal shift, in cm⁻¹: 63i (×3), 179 (×3), 239* (×3), 270 (×3), 355* (×3), 470 (×2), 553* (×3), 605. Those marked * are infrared-active. The lowest one's kinetic energy is 100% F, and the highest one's 100% F.", "A vibration at Γ is imaginary, at 63i cm⁻¹, so in r²SCAN+U the crystal would distort, unless zero-point motion or heat holds it. The ions' response is given only at a minimum.", "VASP gives no static permittivity."]}], "notes_on_the_results": {"notes": ["The static permittivity is too unsure to count as a result. A vibration at Γ is imaginary, at 66i cm⁻¹, so in r²SCAN+U the crystal would distort, unless zero-point motion or heat holds it. The ions' response holds only at a minimum. Moving the atoms along the vibration at 66i cm⁻¹ would lower the space group to I4/m, R-3 or C2/m, or further, depending on how its components are combined. As calculated, the static permittivity would be 7.21.", "The lowest optical vibration's kinetic energy is 100% F, and the highest one's 100% F.", "Where the gap without exact exchange is narrow or closed, as it is here, HSE06's electronic permittivity can be far off.", "The structure's symmetry forbids piezoelectricity.", "For comparison, the crystal was relaxed again and calculated wholly in PBEsol, with a U of 7 eV on Cu and 3.5 eV on Fe. Its volume there is 0.6% larger. Its gap on the k-mesh is then 0.71 eV. That gives a mean electronic permittivity of 8.30 and no firm static one, with the lowest vibration at 62i cm⁻¹. That relaxation, and any run in PBEsol with phonons or Berry phases, count in this record's times, but not in its values.", "The remaining notes are on the crystal's structure and ground state.", "The crystal lies 19 meV per atom above another structure of this formula, one from our own calculations in space group R-3.", "The crystal has moments on Cu, which has no U, and in our tests on such compounds the gap in r²SCAN+U was typically a third of HSE06's."]}, "run_times": {"this_property": ["Our DFT code, r²SCAN+U finite-difference Γ-point phonons with their ground state (8 atoms, 5×5×5 k-mesh, spin-polarised): 17 s on 16 vCPUs (AMD EPYC).", "Our DFT code, r²SCAN+U single point with Berry-phase polarisation, 6 runs (8 atoms, 6×6×6 k-mesh, spin-polarised): 9 to 32 s each on 4 vCPUs, summing to 94 s.", "Our DFT code, HSE06 single point (8 atoms, 4×4×4 k-mesh, spin-polarised): 11 s on 16 vCPUs (AMD EPYC).", "Our DFT code, HSE06 DFPT permittivity and Born charges with their ground state (8 atoms, 4×4×4 k-mesh, further k-points of its own for the field's response, spin-polarised): 2.5 min on 16 vCPUs (AMD EPYC).", "Our DFT code, PBEsol+U single point, 3 runs (8 atoms, spin-polarised): from 5 s (5×5×5 k-mesh) to 8 s (8×8×8 k-mesh) on 4 vCPUs (AMD EPYC), summing to 18 s.", "Our DFT code, PBEsol+U relaxation (8 atoms, 6×6×6 k-mesh, spin-polarised, 5 steps): 12 s on 4 vCPUs (AMD EPYC).", "Our DFT code, PBEsol+U single point with band energies, 4 runs (8 atoms, 7×7×7 k-mesh, spin-polarised): from 5 s (bands at 6 k-points) to 10 s (bands at 48 k-points) on 4 vCPUs (AMD EPYC), summing to 27 s.", "Our DFT code, PBEsol+U DFPT Γ-point phonons, permittivity and Born charges with their ground state (8 atoms, 6×6×6 k-mesh, further k-points of its own for the field's response, spin-polarised): 24 s on 16 vCPUs (AMD EPYC).", "Together these used 64 vCPU-minutes."]}}